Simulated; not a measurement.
{"formula": "Sc(H2PO4)3", "space_group": "R3c", "property": "Raman spectrum", "method": {"name": "harmonic modes at Γ, from force constants, Born charges and Raman tensors by perturbation theory in r²SCAN, with Placzek's formula for a powder's areas at 532 nm and 300 K, off resonance", "program": "The DFT code, with our own scripts for the modes, their symmetries and their areas", "known_error": "In our tests on 40 insulators, half of 110 measured Raman lines were met within 1.4%, and nine in ten within 7%; the line of largest area was the one that is measured strongest in 8 of 10 crystals (whose spectra we took from memory), and no efficiency was set against a measured one."}, "notes": ["Strongest means of largest area. Widths aren't calculated, and a narrow line may stand taller.", "Only a few kinds of bond are examined in naming a mode's motion, so it may also stretch others.", "The remaining notes are on the crystal's structure and ground state.", "The gap in r²SCAN is typically 20 to 30% too narrow, by our tests."], "caution": "Some of these results are doubtful; see the notes after them.", "values": {"lines_allowed_by_symmetry": 64, "strongest_line_cm-1": 3380, "strongest_line_percent_of_area": 12, "strongest_line_efficiency_1e-9_per_cm_per_sr": 27, "total_efficiency_1e-9_per_cm_per_sr": 230, "lines": [{"frequency_cm-1": 49, "symmetry": "E", "area_percent_of_strongest": null, "kinetic_energy_and_motion": "O 76%, P 17%"}, {"frequency_cm-1": 53, "symmetry": "E", "area_percent_of_strongest": 3, "kinetic_energy_and_motion": "O 76%, P 23%; shifts H₂PO₄ groups"}, {"frequency_cm-1": 73, "symmetry": "A1", "area_percent_of_strongest": "<1", "kinetic_energy_and_motion": "O 83%; turns H₂PO₄ groups"}, {"frequency_cm-1": 85, "symmetry": "E", "area_percent_of_strongest": 3, "kinetic_energy_and_motion": "O 93%; turns H₂PO₄ groups"}, {"frequency_cm-1": 90, "symmetry": "E", "area_percent_of_strongest": 1, "kinetic_energy_and_motion": "O 91%; turns H₂PO₄ groups"}, {"frequency_cm-1": 92, "symmetry": "A1", "area_percent_of_strongest": 6, "kinetic_energy_and_motion": "O 77%, P 20%; shifts H₂PO₄ groups"}, {"frequency_cm-1": 94, "symmetry": "E", "area_percent_of_strongest": "<1", "kinetic_energy_and_motion": "O 80%, P 17%"}, {"frequency_cm-1": 104, "symmetry": "A1", "area_percent_of_strongest": "<1", "kinetic_energy_and_motion": "O 88%; turns H₂PO₄ groups"}, {"frequency_cm-1": 128, "symmetry": "E", "area_percent_of_strongest": 3, "kinetic_energy_and_motion": "O 82%"}, {"frequency_cm-1": 137, "symmetry": "E", "area_percent_of_strongest": 4, "kinetic_energy_and_motion": "O 72%"}, {"frequency_cm-1": 157, "symmetry": "A1", "area_percent_of_strongest": "<1", "kinetic_energy_and_motion": "O 65%, P 18%, Sc 16%"}, {"frequency_cm-1": 162, "symmetry": "E", "area_percent_of_strongest": 4, "kinetic_energy_and_motion": "O 79%, P 19%; shifts H₂PO₄ groups"}, {"frequency_cm-1": 171, "symmetry": "E", "area_percent_of_strongest": 1, "kinetic_energy_and_motion": "O 66%, Sc 19%"}, {"frequency_cm-1": 197, "symmetry": "E", "area_percent_of_strongest": 18, "kinetic_energy_and_motion": "O 90%; turns H₂PO₄ groups"}, {"frequency_cm-1": 202, "symmetry": "A1", "area_percent_of_strongest": 12, "kinetic_energy_and_motion": "O 93%; turns H₂PO₄ groups"}, {"frequency_cm-1": 259, "symmetry": "E", "area_percent_of_strongest": 9, "kinetic_energy_and_motion": "O 75%, P 18%; shifts H₂PO₄ groups"}, {"frequency_cm-1": 295, "symmetry": "E", "area_percent_of_strongest": 5, "kinetic_energy_and_motion": "Sc 50%, O 45%"}, {"frequency_cm-1": 312, "symmetry": "A1", "area_percent_of_strongest": "<1", "kinetic_energy_and_motion": "Sc 52%, O 45%"}, {"frequency_cm-1": 320, "symmetry": "A1", "area_percent_of_strongest": 13, "kinetic_energy_and_motion": "O 88%; bends H₂PO₄ groups"}, {"frequency_cm-1": 321, "symmetry": "E", "area_percent_of_strongest": 2, "kinetic_energy_and_motion": "O 58%, Sc 37%"}, {"frequency_cm-1": 327, "symmetry": "E", "area_percent_of_strongest": 7, "kinetic_energy_and_motion": "O 80%; bends H₂PO₄ groups"}, {"frequency_cm-1": 335, "symmetry": "E", "area_percent_of_strongest": 4, "kinetic_energy_and_motion": "O 78%; bends H₂PO₄ groups"}, {"frequency_cm-1": 368, "symmetry": "E", "area_percent_of_strongest": "<1", "kinetic_energy_and_motion": "O 84%; bends H₂PO₄ groups"}, {"frequency_cm-1": 391, "symmetry": "E", "area_percent_of_strongest": 10, "kinetic_energy_and_motion": "O 91%; bends H₂PO₄ groups"}, {"frequency_cm-1": 415, "symmetry": "A1", "area_percent_of_strongest": 23, "kinetic_energy_and_motion": "O 91%; bends H₂PO₄ groups"}, {"frequency_cm-1": 477, "symmetry": "E", "area_percent_of_strongest": 2, "kinetic_energy_and_motion": "O 69%, P 23%; bends H₂PO₄ groups"}, {"frequency_cm-1": 481, "symmetry": "E", "area_percent_of_strongest": 5, "kinetic_energy_and_motion": "O 69%, P 26%; bends H₂PO₄ groups"}, {"frequency_cm-1": 489, "symmetry": "A1", "area_percent_of_strongest": 3, "kinetic_energy_and_motion": "O 75%, P 20%; bends H₂PO₄ groups"}, {"frequency_cm-1": 512, "symmetry": "A1", "area_percent_of_strongest": 25, "kinetic_energy_and_motion": "O 58%, P 27%; bends H₂PO₄ groups"}, {"frequency_cm-1": 519, "symmetry": "E", "area_percent_of_strongest": 20, "kinetic_energy_and_motion": "O 62%, H 19%, P 18%; bends H₂PO₄ groups"}, {"frequency_cm-1": 523, "symmetry": "E", "area_percent_of_strongest": 3, "kinetic_energy_and_motion": "O 56%, P 23%; bends H₂PO₄ groups"}, {"frequency_cm-1": 526, "symmetry": "A1", "area_percent_of_strongest": 2, "kinetic_energy_and_motion": "O 55%, P 27%; bends H₂PO₄ groups"}, {"frequency_cm-1": 541, "symmetry": "E", "area_percent_of_strongest": 20, "kinetic_energy_and_motion": "O 62%, P 25%; bends H₂PO₄ groups"}, {"frequency_cm-1": 546, "symmetry": "E", "area_percent_of_strongest": 4, "kinetic_energy_and_motion": "O 59%, P 23%; bends H₂PO₄ groups"}, {"frequency_cm-1": 575, "symmetry": "E", "area_percent_of_strongest": 2, "kinetic_energy_and_motion": "H 78%, O 17%; bends H₂PO₄ groups"}, {"frequency_cm-1": 582, "symmetry": "E", "area_percent_of_strongest": 2, "kinetic_energy_and_motion": "H 83%; bends H₂PO₄ groups"}, {"frequency_cm-1": 607, "symmetry": "A1", "area_percent_of_strongest": "<1", "kinetic_energy_and_motion": "H 94%; bends H₂PO₄ groups"}, {"frequency_cm-1": 619, "symmetry": "E", "area_percent_of_strongest": 1, "kinetic_energy_and_motion": "H 81%, O 17%; bends H₂PO₄ groups"}, {"frequency_cm-1": 623, "symmetry": "E", "area_percent_of_strongest": "<1", "kinetic_energy_and_motion": "H 82%, O 16%; bends H₂PO₄ groups"}, {"frequency_cm-1": 677, "symmetry": "A1", "area_percent_of_strongest": 6, "kinetic_energy_and_motion": "H 75%, O 24%; bends H₂PO₄ groups"}, {"frequency_cm-1": 880, "symmetry": "E", "area_percent_of_strongest": 15, "kinetic_energy_and_motion": "O 71%, P 24%; stretches P–O"}, {"frequency_cm-1": 882, "symmetry": "E", "area_percent_of_strongest": 3, "kinetic_energy_and_motion": "O 76%, P 22%; stretches P–O symmetrically"}, {"frequency_cm-1": 886, "symmetry": "A1", "area_percent_of_strongest": 74, "kinetic_energy_and_motion": "O 75%, P 23%; stretches P–O"}, {"frequency_cm-1": 901, "symmetry": "A1", "area_percent_of_strongest": 20, "kinetic_energy_and_motion": "O 62%, P 36%; stretches P–O antisymmetrically"}, {"frequency_cm-1": 909, "symmetry": "E", "area_percent_of_strongest": 4, "kinetic_energy_and_motion": "O 60%, P 37%; stretches P–O antisymmetrically"}, {"frequency_cm-1": 938, "symmetry": "E", "area_percent_of_strongest": 6, "kinetic_energy_and_motion": "O 58%, P 40%; stretches P–O antisymmetrically"}, {"frequency_cm-1": 1117, "symmetry": "E", "area_percent_of_strongest": 2, "kinetic_energy_and_motion": "H 60%, O 35%; bends H₂PO₄ groups"}, {"frequency_cm-1": 1117, "symmetry": "A1", "area_percent_of_strongest": 5, "kinetic_energy_and_motion": "H 73%, O 23%; bends H₂PO₄ groups"}, {"frequency_cm-1": 1132, "symmetry": "E", "area_percent_of_strongest": 22, "kinetic_energy_and_motion": "O 62%, P 20%, H 18%; stretches P–O symmetrically"}, {"frequency_cm-1": 1139, "symmetry": "E", "area_percent_of_strongest": 62, "kinetic_energy_and_motion": "O 66%, P 21%; stretches P–O symmetrically"}, {"frequency_cm-1": 1153, "symmetry": "E", "area_percent_of_strongest": "<1", "kinetic_energy_and_motion": "H 71%, O 22%; bends H₂PO₄ groups"}, {"frequency_cm-1": 1187, "symmetry": "E", "area_percent_of_strongest": 63, "kinetic_energy_and_motion": "O 51%, P 28%, H 21%; stretches P–O antisymmetrically"}, {"frequency_cm-1": 1200, "symmetry": "A1", "area_percent_of_strongest": 36, "kinetic_energy_and_motion": "O 68%, P 20%; stretches P–O symmetrically"}, {"frequency_cm-1": 1209, "symmetry": "A1", "area_percent_of_strongest": 2, "kinetic_energy_and_motion": "O 39%, P 34%, H 27%; stretches P–O antisymmetrically"}, {"frequency_cm-1": 1215, "symmetry": "E", "area_percent_of_strongest": 4, "kinetic_energy_and_motion": "H 69%, O 19%; bends H₂PO₄ groups"}, {"frequency_cm-1": 1233, "symmetry": "E", "area_percent_of_strongest": 6, "kinetic_energy_and_motion": "O 35%, P 34%, H 31%; stretches P–O antisymmetrically"}, {"frequency_cm-1": 1258, "symmetry": "A1", "area_percent_of_strongest": 2, "kinetic_energy_and_motion": "H 68%, O 18%; bends H₂PO₄ groups"}, {"frequency_cm-1": 1260, "symmetry": "E", "area_percent_of_strongest": 9, "kinetic_energy_and_motion": "H 76%; bends H₂PO₄ groups"}, {"frequency_cm-1": 3380, "symmetry": "E", "area_percent_of_strongest": 81, "kinetic_energy_and_motion": "H 94%; stretches O–H"}, {"frequency_cm-1": 3380, "symmetry": "A1", "area_percent_of_strongest": 100, "kinetic_energy_and_motion": "H 94%; stretches O–H"}, {"frequency_cm-1": 3436, "symmetry": "E", "area_percent_of_strongest": 21, "kinetic_energy_and_motion": "H 94%; stretches O–H"}, {"frequency_cm-1": 3443, "symmetry": "E", "area_percent_of_strongest": 4, "kinetic_energy_and_motion": "H 94%; stretches O–H"}, {"frequency_cm-1": 3463, "symmetry": "A1", "area_percent_of_strongest": 51, "kinetic_energy_and_motion": "H 94%; stretches O–H"}, {"frequency_cm-1": 3494, "symmetry": "E", "area_percent_of_strongest": 23, "kinetic_energy_and_motion": "H 94%; stretches O–H"}], "optical_modes_by_where_symmetry_allows_them": {"Raman and infrared": "21A1 + 43E", "neither Raman nor infrared": "22A2"}, "mean_electronic_permittivity": 2.33}, "structure": {"cell": {"a": 8.3, "c": 26.02}, "sites": [["Sc", "6a", 0, 0, -0.0006], ["H", "18b", -0.0162, 0.4967, 0.019], ["H", "18b", 0.0526, 0.2615, 0.7622], ["P", "18b", 0.0105, 0.3314, 0.5836], ["O", "18b", 0.0327, 0.5022, 0.9498], ["O", "18b", 0.0541, 0.2285, 0.544], ["O", "18b", 0.1604, 0.4371, 0.622], ["O", "18b", 0.1798, 0.3813, 0.8889]], "relaxed_in": "r²SCAN", "starting_structure": "a calculated one from the Materials Project"}, "ground_state": {"method": "r²SCAN", "program": "dft", "energy_above_hull_meV_per_atom": 0, "magnetic_order": "none"}, "notes_on_the_results": {"notes": ["Its lines under 50 cm⁻¹ aren't counted among the strongest, in the shares or in the efficiencies. They lie close to the laser's own line, and their areas go nearly as the inverse square of an unsure frequency. As calculated, and in percent of the strongest line above 50 cm⁻¹, the area is 1 at 49 cm⁻¹.", "The line at 3380 cm⁻¹ is 81% as strong as the strongest, so a small error could make them change places.", "A spectrum might not resolve the strongest and the line at 3379.9 cm⁻¹. As one line, they would have an efficiency of 49.0 × 10⁻⁹ per cm and steradian, but only vibrations that symmetry makes equal count as one line here.", "In the vibration at 3380 cm⁻¹, with the largest move of an atom taken as 0.1 Å, the first-order changes of length include +0.09 to +0.11 Å for O–H (0.98 Å long).", "For the three strongest lines above 50 cm⁻¹, the sites with at least 15% of the kinetic energy are: H2 (56%) and H1 (38%) in the A1 line at 3380 cm⁻¹; H2 (54%) and H1 (40%) in the E line at 3380 cm⁻¹; O4 (57%) and P (23%) in the A1 line at 886 cm⁻¹. An element's sites are numbered in the structure's order.", "Polar modes are given at their transverse frequencies, with only the Raman area that is scattered within about 15 cm⁻¹ of those. Their longitudinal and oblique waves scatter at other frequencies, up to 3508 cm⁻¹, and are left out of the lines, the total and the shares.", "A separate calculation of its harmonic spectrum, by frozen waves, found no imaginary mode at its own wavevectors."]}, "run_times": {"this_property": ["r²SCAN DFPT Γ-point phonons, permittivity and Born charges with their ground state (44 atoms, 25 k-points, further k-points of its own for the field's response): 2.1 min on 16 vCPUs (Intel Xeon).", "r²SCAN DFPT Raman tensors and χ⁽²⁾ with their ground state (44 atoms, 2×2×2 k-mesh, further k-points of its own for the field's response): 1.7 min on 16 vCPUs (Intel Xeon).", "Together these used 61 vCPU-minutes."]}}